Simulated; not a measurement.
{"formula": "Rb2CeSnSe4", "space_group": "P2/m", "property": "orbital make-up of the electronic states", "method": {"name": "r²SCAN+rVV10, with Löwdin's projections of the states", "program": "our DFT code", "known_error": "In our tests on 61 crystals, our DFT code and VASP agreed within 0.05 eV on a centre and 1 point on a share nine times in ten, but another choice of orbitals often changes a share by 10 to 60% of itself, and typically moves a centre by 0.1 eV, or by 0.3 for an early metal's d and 0.7 for a metal's p."}, "notes": ["Our DFT code projects the states on free atoms' orbitals, made orthogonal by Löwdin's method, and our own script averages over energy, so counts and shares are approximate.", "A shell's centre is the mean energy of the middle 80% of its filled states, over all its element's atoms, and its marks are the means around their 10% and 90% points. Its count includes its share of the bonds, so a formally empty shell has one too.", "Energies are from the valence-band top, and states are counted down to −12 eV, or −17 for Rb 4p, Ce 5d, Sn 5s, Sn 5p and Se 4p. A shell may have gaps between its marks, so its centre is a mean and needn't be a level. Weight in a distant band can pull a mark far out, and the centre too.", "The shares of the highest filled and the lowest empty state are means over any states that are degenerate with them. Those within 0.3 eV can differ, since a flatter band nearby can outweigh that state.", "The rest of the states lies in shells that aren't named, such as most elements' outer s, or in no orbital, as between the atoms. Most metals' empty p shells aren't projected on, so their neighbours' counts and shares take in part of that weight.", "The d shell of Ce is wide enough to take in part of the neighbours' states, so its weight in the filled states can be too high.", "The remaining notes are on the crystal's structure and ground state.", "r²SCAN leaves the 4f electron of trivalent Ce at the Fermi level, which can make an insulator a metal. A partly filled 4f shell has several states in r²SCAN, and a calculation can end in one that is up to 0.1 eV per atom above the lowest.", "The ground state's two gaps alone don't show whether spin–orbit coupling has inverted the bands.", "With spin–orbit coupling a gap in r²SCAN+rVV10 is usually too narrow, unless the bands are inverted, so it needn't be nearer the real one than the gap without."], "caution": "The crystal's structure or ground state is in some doubt; see the notes after the results.", "values": {"filled_shells": {"Rb 4p": {"electrons_per_atom": 6.0, "centre_eV": -11.26, "lower_mark_eV": -11.7, "upper_mark_eV": -11.0}, "Ce 5d": {"electrons_per_atom": 2.1, "centre_eV": null, "lower_mark_eV": null, "upper_mark_eV": -1.1}, "Ce 4f": {"electrons_per_atom": 1.0, "centre_eV": -1.16, "lower_mark_eV": -2.1, "upper_mark_eV": -0.1}, "Sn 5s": {"electrons_per_atom": 1.9, "centre_eV": -5.32, "lower_mark_eV": -8.1, "upper_mark_eV": -0.2}, "Sn 5p": {"electrons_per_atom": 1.7, "centre_eV": null, "lower_mark_eV": null, "upper_mark_eV": -2.1}, "Se 4p": {"electrons_per_atom": 4.7, "centre_eV": -2.19, "lower_mark_eV": -3.7, "upper_mark_eV": -1.2}}, "shares_within_0.3_eV_of_the_valence_band_top_percent": {"Se 4p": 45, "Ce 4f": 22, "Sn 5s": 22, "Ce 5d": 7, "the rest": 3}, "shares_within_0.3_eV_of_the_conduction_band_bottom_percent": {"Ce 4f": 97, "Se 4p": 2, "Ce 5d": 1, "the rest": 1}, "shares_of_the_highest_filled_state_percent": {"Ce 4f": 42, "Se 4p": 37, "Sn 5s": 18, "the rest": 3}, "shares_of_the_lowest_empty_state_percent": {"Ce 4f": 99, "the rest": 1}}, "structure": {"cell": {"a": 7.545, "b": 4.313, "c": 8.142, "beta": 107.25}, "sites": [["Rb", "1a", 0, 0, 0], ["Rb", "1e", 0.5, 0.5, 0], ["Ce", "1f", 0, 0.5, 0.5], ["Sn", "1g", 0.5, 0, 0.5], ["Se", "2m", 0.2245, 0, 0.6969], ["Se", "2n", 0.253, 0.5, 0.3023]], "relaxed_in": "r²SCAN+rVV10", "starting_structure": "a calculated one from the Alexandria database"}, "ground_state": {"method": "r²SCAN+rVV10", "program": "our DFT code", "energy_above_hull_meV_per_atom": 54, "magnetic_order": "none"}, "notes_on_the_results": {"notes": ["Part of Ce 5d lies far down, among the s bands, which pull its lower mark down to −12.0 eV, and can pull its centre too, which comes out at −3.50 eV, so neither is given as a value.", "Part of Sn 5p lies far down, among the s bands, which pull its lower mark down to −11.9 eV, and can pull its centre too, which comes out at −3.90 eV, so neither is given as a value.", "The highest energy at which Rb 4p holds most of the states is −10.82 eV, and the next band begins 3.90 eV above that.", "These states are calculated without spin–orbit coupling, which would split Ce 4f, Rb 4p, Se 4p and Sn 5p, and could mix or swap the make-up of the band edges.", "The remaining notes are on the crystal's structure and ground state.", "In r²SCAN+rVV10, a gap as narrow as this crystal's is often half the real one, or less.", "Its Ce comes out tetravalent, with no moment, which is doubtful in a compound without N, O, F or Cl: in our tests Ce was trivalent in all 30 such compounds that had a gap and a measured structure, though most of their formulas ask for that. So the real crystal, if it exists, may have moments on Ce, and then a narrower gap or none, whatever the method's usual error."]}, "run_times": {"this_property": ["Our DFT code, r²SCAN+rVV10 single point with density of states (8 atoms, 112 k-points, 728-point k-mesh for the density of states): 37 s on 16 vCPUs (Intel Xeon)."]}}